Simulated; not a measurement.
{"formula": "CsTlIBr", "space_group": "R3m", "property": "refractive index and optical absorption", "method": {"name": "r²SCAN+rVV10 by independent particles, moved to HSE06's gap, without excitons, local fields, phonons or spin–orbit coupling", "program": "dft", "known_error": "In our tests on 54 crystals with direct gaps over 1.2 eV, it missed the refractive index measured below the gap by 3% on average, while Abbe numbers were about a quarter too high, and absorption near the edge was often only half the measured."}, "notes": ["If p, d or f levels of Tl and I form a band edge, spin–orbit coupling mixes them, which can shrink the spread between polarisations.", "The onsets share the error of HSE06's gap. In our tests on ten halides of Tl or Pb, HSE06 without spin–orbit coupling missed the measured gap by 0.3 eV on average, either way.", "In our tests on five halides of Tl or Pb, HSE06's gap with the coupling was 0.4 to 1.0 eV narrower than the measured one.", "Coordinates of k are in the reciprocal axes of the conventional cell.", "The remaining notes are on the crystal's structure and ground state.", "Without spin–orbit coupling, the gap in r²SCAN+rVV10 of a halide of Tl or Pb is typically about 10% too narrow.", "With spin–orbit coupling a gap in r²SCAN+rVV10 is usually too narrow, so it needn't be nearer the real one than the gap without."], "caution": "Some of these results are doubtful; see the notes after them.", "values": {"refractive_index_at_long_wavelengths": 1.94, "electronic_permittivity": 3.77, "refractive_index_at_589_nm": 2.01, "refractive_index_at_589_nm_by_polarisation": {"across c": 2.0, "along c": 2.03}, "birefringence_at_long_wavelengths": 0.02, "birefringence_at_589_nm": 0.022, "abbe_number": 18, "onset_of_direct_absorption_at_1_per_μm_eV": 4.11, "onset_above_band_gap_eV": 0.25, "onset_of_direct_absorption_at_10_per_μm_eV": 4.66, "direct_absorption_at_589_nm_per_μm": 0, "efficiency_of_an_ideal_solar_cell_0.5_μm_thick_by_direct_absorption_percent": 0.1}, "structure": {"cell": {"a": 4.874, "c": 25.944}, "sites": [["Cs", "3a", 0, 0, 0], ["Tl", "3a", 0, 0, 0.157], ["I", "3a", 0, 0, 0.5688], ["Br", "3a", 0, 0, 0.7514]], "relaxed_in": "r²SCAN+rVV10", "starting_structure": "a calculated one from the Alexandria database"}, "ground_state": {"method": "r²SCAN+rVV10", "program": "dft", "energy_above_hull_meV_per_atom": 67, "magnetic_order": "none"}, "notes_on_the_results": {"notes": ["Every transition is moved up by 0.45 eV, which makes the least direct gap 3.86 eV, as in HSE06. That is also its band gap.", "The transition across r²SCAN+rVV10's least direct gap, at the zone-boundary point k = (0, 0, 1.5), is allowed: its Kane energy 2|p|²/m is 1.10 eV, as a mean over polarisations (0.00 across c and 3.3 along c).", "Some polarisation reaches 1 per μm at 3.90 eV, and at 4.42 eV all of them do, a spread of 0.52 eV. By axis, it is first reached at 4.42 eV across c and 3.90 eV along c.", "Up to 11 eV, the mean ε₂, smoothed by 0.1 eV, has peaks of 9.4 at 6.1 eV, 2.8 at 8.9 eV and 2.6 at 10.1 eV.", "Spin–orbit coupling, which is left out, narrows the least direct gap by 0.31 eV, and may move the onsets by as much."]}, "run_times": {"this_property": ["HSE06 single point with band energies (4 atoms, 32 k-points, bands at 2 k-points): 20 s on 16 vCPUs (Intel Xeon).", "r²SCAN+rVV10 single point with independent-particle optics (4 atoms, 108 k-points, 53 bands, k·p interpolation between the k-points): 19 s on 4 vCPUs (Intel Xeon).", "r²SCAN+rVV10 single point with independent-particle optics (4 atoms, 108 k-points, 1 k-point for the optics, 12 empty bands): 16 s on 4 vCPUs (Intel Xeon).", "Together these used 7.7 vCPU-minutes."]}}